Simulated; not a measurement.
{"formula": "In3AlSb4", "space_group": "P-43m", "property": "point defect", "of": {"defect": "interstitial Sb"}, "method": {"name": "r²SCAN+rVV10 supercell at one k-point, searched from several starting structures in PBEsol, corrected for its size, and set against HSE06's band edges", "program": "VASP 6.6.1, with our DFT code for the band edges and the permittivity, and pydefect 0.10.1 for the correction", "known_error": "This sort of defect wasn't checked systematically, but donors' levels deeper than 0.1 eV were 0.4 eV from measured ones on average, and anion vacancies' 0.6 eV; formation energies were 0.5 eV off for Schottky and Frenkel pairs, nearly all in halides, and a like calculation of neutral oxygen vacancies was 0.8 eV off."}, "notes": ["Charges from +3 to −3 were calculated, in a supercell of 48 atoms whose images lie 11.1 Å apart. There, at one mean-value k-point, away from Γ, VASP relaxed 26 defect structures with PBEsol, and then, with r²SCAN+rVV10, the best at each charge that the defect held. A relaxation stops, often at its first step in the second functional, once it is predicted to gain under 4 meV more in the first or 8 meV in the second, and that gain is counted. One that runs out of steps may have up to 50 meV left. The size correction (after Kumagai and Oba) uses a static permittivity of 15.2.", "The remaining notes are on the crystal's structure and ground state.", "Without spin–orbit coupling, a narrow gap in r²SCAN+rVV10 of a compound of Sb, Te, Hg or Tl can be too wide as well as too narrow.", "With spin–orbit coupling a gap in r²SCAN+rVV10 is usually too narrow, so it needn't be nearer the real one than the gap without."], "caution": "Some of these results are doubtful; see the notes after them.", "structure": {"cell": {"a": 6.427}, "sites": [["In", "3c", 0, 0.5, 0.5], ["Al", "1a", 0, 0, 0], ["Sb", "4e", 0.2415, 0.2415, 0.2415]], "relaxed_in": "r²SCAN+rVV10", "starting_structure": "an ordered model of a disordered alloy, made by putting other elements into a structure from the Materials Project or the Crystallography Open Database and relaxing it with the learned potential PET-OMat"}, "values": {"host_band_gap_eV": 0.84, "stable_charges": [1, 0, -1], "transition_levels": [{"charges": "+1/0", "above_valence_band_eV": 0.48, "below_conduction_band_eV": 0.35}, {"charges": "0/-1", "above_valence_band_eV": 0.79, "below_conduction_band_eV": 0.04}], "formation_energy_with_fermi_level_at_valence_band_top_eV": {"+3": 2.32, "+2": 2.5, "+1": 2.28, "0": 2.77, "-1": 3.56}, "formation_energy_with_fermi_level_in_mid_gap_eV": 2.7, "growth_for_these_energies": {"favours_the_defect": "most", "chemical_potentials_from_elements_at_0_K_eV": {"Sb": 0.0}, "in_equilibrium_with": ["the phases into which the crystal would decompose, in its place", "elemental Sb"]}, "opposite_growth": {"chemical_potentials_from_elements_at_0_K_eV": {"Sb": -0.4}, "in_equilibrium_with": ["the phases into which the crystal would decompose, in its place", "elemental In", "solid InAlSb₂ from Alexandria"], "adds_to_formation_energy_eV": 0.4}, "unpaired_electrons": {"+1": 0, "0": 1, "-1": 0}, "capture_of_a_carrier": {"charge_before": 0, "captures": "hole", "zero_phonon_line_eV": 0.49, "relaxation_energy_eV": 0.34, "mean_phonon_energy_meV": null, "huang_rhys_factor": null, "classical_barrier_to_nonradiative_capture_eV": null, "emission_peak_if_radiative_eV": null, "emission_width_at_300_K_eV": null}}, "ground_state": {"method": "r²SCAN+rVV10", "program": "our DFT code", "energy_above_hull_meV_per_atom": 6, "magnetic_order": "none"}, "notes_on_the_results": {"notes": ["Aligned by the mean electrostatic potential, HSE06's valence-band top lies 0.14 eV below r²SCAN+rVV10's, and its conduction-band bottom 0.10 eV above r²SCAN+rVV10's, whose gap is 0.59 eV with the supercell's settings. These values leave out spin–orbit coupling, which narrows the ground state's gap by 0.21 eV. Unless it is said below, a deep level stays put while those edges move, so its depth changes by that edge's shift.", "At a charge of −1, it has 3 In at 2.72 to 2.93 Å and 1 Sb at 2.93 Å, and one Sb atom has moved 1.5 Å away from it. At a charge of 0, with one unpaired electron and 60% of the atoms' spin on two Sb, it has 3 In at 2.75 to 2.96 Å and 1 Sb at 2.83 Å, and one Sb atom has moved 1.5 Å away from it. At a charge of +1, it has 1 In at 2.71 Å and 2 Sb at 2.82 Å, and one In atom has moved 1.2 Å away from it.", "At a charge of +3 it or the atoms near it can rearrange, but the best such structure that was found misses being stable by 0.03 eV where it comes nearest: it has 1 Al at 3.01 Å, 3 In at 3.08 to 3.11 Å and 6 Sb at 3.15 to 3.25 Å.", "These energies put the crystal 6 meV per atom above its competing phases of other formulas, which is within the functional's error, so it is taken as level with them, which narrows the chemical potentials' range or fixes them.", "At a charge of 0 the defect can capture a hole from the valence-band top, which frees 0.49 eV. The atoms then rearrange, by 45.7 amu^½ Å in mass-weighted distance, and give 0.34 eV to phonons, so the emission peaks at 0.14 eV. An atom moves by 1.5 Å or more, so that distance is too long if a like site lies nearer. By the forces that set off that motion, the phonons' mean energy is 9 meV, and so the Huang–Rhys factor is 38. That makes the band 0.13 eV wide at half its height in the cold, and 0.32 eV at 300 K. The two states' parabolas cross 0.01 eV up, which is the classical barrier to capture without light. Any error in HSE06's gap passes into these energies. One pair of parabolas doesn't describe so long a move, so the phonons' energy, the Huang–Rhys factor and the barrier can't be trusted. By these energies so much of what the capture frees goes to phonons that it would hardly give light, so its peak and width are only for information. In our tests in GaN, this method's emission peaks were 0.15 to 0.9 eV too low.", "With the Fermi level at the valence-band top, the formation energy is 5.79 eV at a charge of −2 and 7.29 eV at −3. By these runs those charges are never stable, and in a larger cell the defect may not keep them.", "The level (0/−1) lies inside r²SCAN's own conduction band, and would leave the gap if it moved with that edge to HSE06's. The level (0/−1) lies so near the conduction-band bottom that the charge −1 may not be stable. Each charge's spin was chosen in PBEsol, at a k-point that splits degenerate levels, so a higher one may be the true one. Only its likeliest places were calculated, so a lower one may have been missed. Only the nearest neighbours are listed, so longer bonds may be left out.", "The remaining notes are on the crystal's structure and ground state.", "Another structure of this formula, one built by analogy with a form of In₃GaSb₄, in space group I-42m, lies 5 meV per atom below the crystal."]}, "run_times": {"this_property": ["Our DFT code, r²SCAN single point, 2 runs (8 atoms): 11 s (32 k-points) and 18 s (128 k-points) on 4 vCPUs (Intel Xeon).", "Our DFT code, r²SCAN single point with band energies, 3 runs (8 atoms, 5×5×5 k-mesh): from 14 s (bands at 4 k-points) to 20 s (bands at 36 k-points) on 4 vCPUs (Intel Xeon), summing to 49 s.", "Our DFT code, HSE06 single point with band energies (8 atoms, 54 k-points, bands at 2 k-points): 29 s on 16 vCPUs (AMD EPYC).", "Our DFT code, r²SCAN DFPT Γ-point phonons, permittivity and Born charges with their ground state (8 atoms, 128 k-points, 128-point k-mesh for the density and further k-points of its own for the field's response): 39 s on 16 vCPUs (AMD EPYC).", "pydefect, finite-size charge corrections, 32 runs: 2 to 5 s each on 4 vCPUs (Intel Xeon), summing to 74 s.", "Its runs, timed or not, include those on the perfect crystal, and any on an element, but not those behind its hull of competing phases."]}}